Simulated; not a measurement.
{"formula": "HgIn2HfBr6", "space_group": "P1", "property": "electric field gradients and quadrupole couplings", "method": {"name": "r²SCAN+rVV10", "program": "dft", "known_error": "These runs use's own PAW data, which differ from the ground state's."}, "notes": ["The gradients are for atoms at rest. Vzz is the tensor's principal value of largest size. A coupling is the size of eQVzz/h, for the isotope's tabulated quadrupole moment Q (Stone, IAEA, INDC(NDS)-0833, 2021). A site's number counts its element's sites in the structure's order.", "Spin–orbit coupling is left out, which can move the gradients at and beside Hg, In and Hf. In our tests it moved some heavy elements' by next to nothing, and Bi's in Bi₂Se₃ by over half.", "We haven't compared a gradient at Hg with measurement, so the known error doesn't cover it.", "The remaining notes are on the crystal's structure and ground state.", "The gap of a halide in r²SCAN+rVV10 is typically 25 to 35% too narrow, by our tests."], "caution": "Some of these results are doubtful; see the notes after them.", "values": {"sites": {"Hg": {"Vzz_1e21_V_per_m2": -4.51, "asymmetry": 0.49, "Vzz_axis": "at 19° to its shortest bond (to In)", "isotope": "201Hg", "quadrupole_coupling_size_MHz": 42.2, "highest_NQR_line_MHz": 21.9}, "In1": {"Vzz_1e21_V_per_m2": -11.3, "asymmetry": 0.09, "isotope": "115In", "quadrupole_coupling_size_MHz": 211, "highest_NQR_line_MHz": 35.2}, "In2": {"Vzz_1e21_V_per_m2": 6.34, "asymmetry": 0.29, "isotope": "115In", "quadrupole_coupling_size_MHz": 118, "highest_NQR_line_MHz": 19.6}, "Hf": {"Vzz_1e21_V_per_m2": 3.83, "asymmetry": 0.62, "isotope": "177Hf", "quadrupole_coupling_size_MHz": 312, "highest_NQR_line_MHz": 64.3}, "Br1": {"Vzz_1e21_V_per_m2": -12.1, "asymmetry": 0.65, "isotope": "79Br", "quadrupole_coupling_size_MHz": 90.6, "highest_NQR_line_MHz": 48.4}, "Br2": {"Vzz_1e21_V_per_m2": 8.82, "asymmetry": 0.2, "isotope": "79Br", "quadrupole_coupling_size_MHz": 65.8, "highest_NQR_line_MHz": 33.1}, "Br3": {"Vzz_1e21_V_per_m2": 11.4, "asymmetry": 0.86, "isotope": "79Br", "quadrupole_coupling_size_MHz": 84.9, "highest_NQR_line_MHz": 47.4}, "Br4": {"Vzz_1e21_V_per_m2": -12.4, "asymmetry": 0.97, "isotope": "79Br", "quadrupole_coupling_size_MHz": 92.2, "highest_NQR_line_MHz": 52.8}, "Br5": {"Vzz_1e21_V_per_m2": 12.7, "asymmetry": 0.92, "isotope": "79Br", "quadrupole_coupling_size_MHz": 94.7, "highest_NQR_line_MHz": 53.6}, "Br6": {"Vzz_1e21_V_per_m2": -9.98, "asymmetry": 0.73, "isotope": "79Br", "quadrupole_coupling_size_MHz": 74.5, "highest_NQR_line_MHz": 40.4}}}, "structure": {"cell": {"a": 6.755, "b": 7.571, "c": 7.15, "alpha": 92.35, "beta": 99.3, "gamma": 118.94}, "sites": [["Hg", "1a", 0, 0, 0], ["In", "1a", 1.0129, 0.3759, 1.1575], ["In", "1a", 0.9598, 0.7616, 0.3429], ["Hf", "1a", -0.4896, 0.3665, 0.6636], ["Br", "1a", 0.5078, 0.6648, 0.4811], ["Br", "1a", 0.055, 0.1631, 0.5597], ["Br", "1a", 0.513, 1.0803, 0.8411], ["Br", "1a", 0.5292, 0.1968, 0.3502], ["Br", "1a", 0.4781, 0.5405, -0.0292], ["Br", "1a", 0.9599, 0.59, 0.7567]], "relaxed_in": "r²SCAN+rVV10", "starting_structure": "a calculated one from the Alexandria database"}, "ground_state": {"method": "r²SCAN+rVV10", "program": "dft", "energy_above_hull_meV_per_atom": 43, "magnetic_order": "none"}, "notes_on_the_results": {"notes": ["Where the asymmetry is near 1, Vzz's sign and axis say little.", "The remaining notes are on the crystal's structure and ground state.", "The crystal's relaxation moved far from the starting structure."]}, "run_times": {"this_property": ["r²SCAN+rVV10 single point with electric field gradients (10 atoms, 140 k-points): 46 s on 4 vCPUs (Intel Xeon)."]}}